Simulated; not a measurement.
{"formula": "Ca2SnS3", "space_group": "Immm", "property": "electric field gradients and quadrupole couplings", "method": {"name": "r²SCAN", "program": "dft", "known_error": "In our tests on 74 crystals, 83 quadrupole couplings of various elements lay typically 10% from the measured ones, and within 25% four times in five, though small ones can be far off."}, "notes": ["The gradients are for atoms at rest. Vzz is the tensor's principal value of largest size. A coupling is the size of eQVzz/h, for the isotope's tabulated quadrupole moment Q (Stone, IAEA, INDC(NDS)-0833, 2021). A site's number counts its element's sites in the structure's order.", "Spin–orbit coupling is left out, which can move the gradients at and beside Sn. In our tests it moved some heavy elements' by next to nothing, and Bi's in Bi₂Se₃ by over half.", "The remaining notes are on the crystal's structure and ground state.", "The gap in r²SCAN is typically 20 to 30% too narrow, by our tests."], "values": {"sites": {"Ca": {"Vzz_1e21_V_per_m2": 0.129, "asymmetry": 0.78, "isotope": "43Ca", "quadrupole_coupling_size_MHz": 0.127, "highest_NQR_line_MHz": 0.026}, "Sn": {"Vzz_1e21_V_per_m2": -5.72, "asymmetry": 0.03}, "S1": {"Vzz_1e21_V_per_m2": 6.62, "asymmetry": 0.08, "Vzz_axis": "along b (towards a neighbouring Sn)", "isotope": "33S", "quadrupole_coupling_size_MHz": 11.1, "highest_NQR_line_MHz": 5.56}, "S2": {"Vzz_1e21_V_per_m2": -2.89, "asymmetry": 0.43, "Vzz_axis": "along b (towards a neighbouring Ca)", "isotope": "33S", "quadrupole_coupling_size_MHz": 4.85, "highest_NQR_line_MHz": 2.5}}}, "structure": {"cell": {"a": 4.057, "b": 5.744, "c": 12.265}, "sites": [["Ca", "4i", 0, 0, 0.3345], ["Sn", "2a", 0, 0, 0], ["S", "2d", 0.5, 0, 0.5], ["S", "4j", 0.5, 0, 0.1721]], "relaxed_in": "r²SCAN", "starting_structure": "a calculated one from the Alexandria database"}, "ground_state": {"method": "r²SCAN", "program": "dft", "energy_above_hull_meV_per_atom": 54, "magnetic_order": "none"}, "notes_on_the_results": {"notes": ["By Löwdin's projections, S1's p orbital along the axis of Vzz holds 1.48 electrons, and the two across it 1.69 each on average; S2's p orbital along the axis of Vzz holds 1.69 electrons, and the two across it 1.59 each on average. These counts move charge from anions to cations, so they compare only between sites with like neighbours, and to about 0.03 electron. In our tests such counts followed large changes of a gradient, but not always those of about 10%."]}, "run_times": {"this_property": ["r²SCAN single point with electric field gradients (6 atoms, 243 k-points): 6 s on 4 vCPUs (AMD EPYC).", "r²SCAN single point (6 atoms, 243 k-points): 7 s on 4 vCPUs (AMD EPYC).", "Together these used 52 vCPU-seconds."]}}